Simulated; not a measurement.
{"formula": "Co2ZnGe", "space_group": "Fm-3m", "property": "surface energy and work function", "of": {"face": "(1 1 1)", "terminations": ["half a plane of Co, with Ge at 0.82 Å beneath it as cut", "half a plane of Co, with Zn at 0.82 Å beneath it as cut"]}, "method": {"name": "r²SCAN on a slab", "program": "dft", "known_error": "In our r²SCAN tests on four faces of Fe and Ni, work functions were 0.25 to 1.0 eV too low, and Fe's mean surface energy matched measurement; other magnets' are untested."}, "notes": ["Those differ slightly, which adds to the error of any difference between the runs, and can by itself fail a check.", "The surface stress is rough: in our test on one face of a metal, it went from 0.8 to 1.9 N/m with the mesh and the thickness.", "The moments are sizes, for each element's outermost atoms, however deep those lie. Each is within a sphere whose radius is about 0.4 of its atom's shortest bond, so a change in that bond at the face changes the value by that alone.", "The cut leaves half of one plane on each side, and a face that ends in a whole plane can have very different values.", "The slab's two sides differ, so its energy and stress are their means, and any pair of numbers is in the order of the terminations.", "The slab is bare and stoichiometric. A learned potential (PET-OMat) chose its cut and starting positions, from which r²SCAN relaxed it, with its middle held. A reconstruction may have been missed, and no other thickness was tried.", "The remaining notes are on the crystal's structure and ground state.", "r²SCAN puts the magnetic metals Cr, Fe and Co too low in energy beside many of their compounds, so one that has been made can seem unstable, most of all where that element is among its competing phases.", "r²SCAN can give a metal moments that are too large, or that the real one lacks, and can choose the wrong order."], "caution": "Some of these results are doubtful; see the notes after them.", "values": {"mean_surface_energy_J_per_m2": 1.68, "work_function_eV": [4.35, 4.6], "mean_tensile_surface_stress_averaged_over_directions_N_per_m": 3.1, "outer_atoms_move_out_from_slab_middle_A": [{"Co": -0.21}, {"Co": -0.29}], "moment_within_spheres_of_topmost_atoms_μB": [{"Co": 1.83}, {"Co": 1.93}], "their_moment_within_spheres_in_the_crystal_μB": [{"Co": 0.76}, {"Co": 0.76}]}, "structure": {"cell": {"a": 5.691}, "sites": [["Co", "8c", 0.25, 0.25, 0.25], ["Zn", "4a", 0, 0, 0], ["Ge", "4b", 0.5, 0.5, 0.5]], "relaxed_in": "r²SCAN", "starting_structure": "a calculated one from the Materials Project", "slab": {"atoms": 32, "thickness_A": 13.1, "surface_cell": {"a": 4.06, "b": 6.9, "gamma": 90.0}}}, "ground_state": {"method": "r²SCAN", "program": "dft", "energy_above_hull_meV_per_atom": 50, "magnetic_order": "antiferromagnetic"}, "notes_on_the_results": {"notes": ["The slab was started in the crystal's magnetic order, and no other was tried, but the spins of some Co atoms near a face turned over.", "The cut breaks 21.4 Co–Co (2.79 to 2.87 Å), 21.4 Co–Ge (2.46 Å), 21.4 Co–Zn (2.46 Å) and 21.4 Zn–Ge (2.79 to 2.87 Å) bonds per nm², for the two new faces together.", "Another cut of this face gives 1.89 J/m², as the mean of its two sides.", "Another cut of this face gives 1.9 J/m².", "The remaining notes are on the crystal's structure and ground state.", "In its magnetic order, a distortion strains the crystal by up to 2.1%, which is averaged out in the structure that is given."]}, "run_times": {"this_property": ["The learned potential PET-OMat, first guess at the structure, which DFT may not use (8 atoms): 8 s on 4 vCPUs (Intel Xeon).", "The learned potential PET-OMat, screening and relaxations of candidate slabs, 3 runs (at most 96 atoms): from 37 s (1 face) to 86 s (7 faces) on 16 vCPUs (AMD EPYC), summing to 2.9 min.", "r²SCAN relaxation in a fixed cell (24 atoms, 63 k-points, spin-polarised, cell with vacuum, 7 steps): 7.6 min on 16 vCPUs (AMD EPYC).", "r²SCAN relaxation in a fixed cell, 2 runs (32 atoms, 54 k-points, spin-polarised, cell with vacuum): 41 min (5 steps) and 95 min (8 steps) on 32 vCPUs (AMD EPYC).", "r²SCAN single point (24 atoms, 140 k-points, spin-polarised, cell with vacuum): 4.5 min on 16 vCPUs (AMD EPYC).", "r²SCAN single point, 8 runs (spin-polarised): from 20 s (8 atoms, 2,240 k-points) to 7.2 min (64 atoms, 56 k-points, cell with vacuum) on 16 vCPUs (AMD EPYC), summing to 23 min.", "r²SCAN relaxation in a fixed cell, with its SCF unconverged, 2 runs (32 atoms, 54 k-points, spin-polarised, cell with vacuum): 14 to 18 min each on 16 vCPUs (AMD EPYC).", "r²SCAN relaxation in a fixed cell, 2 runs (spin-polarised, cell with vacuum): 2.1 min (32 atoms, 49 k-points, 6 steps) and 5.0 min (64 atoms, 27 k-points, 5 steps) on 16 vCPUs (AMD EPYC).", "Together these used 93 vCPU-hours.", "These runs were for 5 cuts of its faces together."]}}